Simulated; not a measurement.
{"formula": "TlCeS2Cl", "space_group": "P2_1/m", "property": "band gap", "method": {"name": "HSE06, without phonons or spin–orbit coupling, but for the values that name the coupling", "program": "dft", "known_error": "In our three tests on gaps that end in an empty f level, HSE06 without spin–orbit coupling lay 0 to 1.1 eV above the measured optical gap."}, "notes": ["The change that spin–orbit coupling makes to the gap is from HSE06 made self-consistent with it.", "In our tests on five halides of Tl or Pb, HSE06's gap with the coupling was 0.4 to 1.0 eV narrower than the measured one.", "Coordinates of k are in the reciprocal axes of the conventional cell."], "structure": {"cell": {"a": 8.36, "b": 4.063, "c": 8.826, "beta": 103.42}, "sites": [["Tl", "2e", 0.1822, 0.25, 0.2459], ["Ce", "2e", 0.6806, 0.25, 0.1642], ["S", "2e", 0.1247, 0.25, 0.875], ["S", "2e", 0.5451, 0.25, 0.8441], ["Cl", "2e", 0.7773, 0.25, 0.4679]], "relaxed_in": "r²SCAN+rVV10", "starting_structure": "a calculated one from the Alexandria database"}, "values": {"band_gap_eV": 1.7, "gap_type": "indirect", "valence_top_at": "zone-boundary point k = (0.5, 0, −0.5)", "conduction_bottom_at": "zone-boundary point k = (0, 0.5, 0.5)", "least_direct_gap_eV": 1.97, "least_direct_gap_at": "zone-boundary point k = (0.5, 0, 0)", "band_gap_with_spin_orbit_eV": 1.61, "least_direct_gap_with_spin_orbit_eV": 1.82}, "ground_state": {"method": "r²SCAN+rVV10", "program": "dft", "energy_above_hull_meV_per_atom": 107, "band_gap_eV": 0.99, "band_gap_with_spin_orbit_eV": 0.9, "magnetic_order": "none"}, "run_times": {"this_property": ["HSE06 single point with band energies, 2 runs (10 atoms): 20 s (12 k-points, bands at 1 k-point) and 2.6 min (48 k-points, bands at 4 k-points) on 16 vCPUs.", "HSE06+SOC single point with band energies (10 atoms, 12 k-points, bands at 1 k-point): 2.6 min on 16 vCPUs (AMD EPYC).", "Together these used 88 vCPU-minutes."]}}